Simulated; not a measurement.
{"formula": "Cr3Ir", "space_group": "Pm-3n", "property": "sound speeds, the Debye temperature, and rough estimates of the thermal conductivity", "method": {"name": "Christoffel's equation for sound, starting from the crystal as relaxed in vdW-DF3-opt2", "program": "VASP 6.6.1", "in_general": "The elastic constants, from strained cells in the ground state's own method, give the speeds and the Debye temperature. Cahill's model gives the conductivity of a glass, and Slack's formula a rough one for the crystal, with no scattering calculated and the anharmonicity guessed from Poisson's ratio. In our test on 51 measured crystals, with r²SCAN's elastic constants, Slack's was typically off by a factor of 2.6, either way. The ground state's own program gives the stresses. Our own scripts fit the elastic constants to them, and apply the published formulas."}, "values": {"longitudinal_sound_speed_of_a_polycrystal_in_km/s": null, "shear_sound_speed_of_a_polycrystal_in_km/s": null, "Debye_mean_of_the_sound_speeds_in_km/s": null, "highest_sound_speed_in_any_direction_in_km/s": null, "lowest_sound_speed_in_any_direction_in_km/s": null, "acoustic_impedance_of_a_polycrystal_in_MRayl": null, "Debye_temperature_from_the_elastic_constants_in_K": null, "least_lattice_thermal_conductivity_at_300_K_by_Cahill's_model_in_W/(m_K)": null, "lattice_thermal_conductivity_at_300_K_by_Slack's_formula_in_W/(m_K)": null}, "structure": {"cell": {"a": 4.628}, "sites": [["Cr", "6c", 0.25, 0, 0.5], ["Ir", "2a", 0, 0, 0]], "relaxed_in": "vdW-DF3-opt2", "starting_structure": "a measured one from the Crystallography Open Database"}, "notes_on_the_results": {"notes": ["Sound, from the elastic constants by VASP's vdW-DF3-opt2: not settled, since a strained cell's calculation failed."]}, "run_times": {"this_calculation": ["The learned potential PET-OMat, finite-difference Hessian to precondition DFT's relaxation, 2 runs (8 atoms): 9 s each on 4 vCPUs (Intel Xeon).", "VASP, vdW-DF3-opt2 relaxation in a fixed cell for the elastic constants (8 atoms, 15×15×15 k-mesh, spin-polarised, 3 steps): 4.0 h on 16 vCPUs (AMD EPYC).", "VASP, vdW-DF3-opt2 relaxation in a fixed cell for the elastic constants, unfinished (8 atoms, 15×15×15 k-mesh, spin-polarised): 6.0 h on 16 vCPUs (AMD EPYC).", "Together these used 160 vCPU-hours."]}}